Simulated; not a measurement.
{"formula": "Na3PuBr6", "space_group": "R3", "property": "relaxed structure and formation energy", "method": {"name": "r²SCAN+U (U = 1 eV on Pu)", "program": "dft", "known_error": "On 18 oxides and halides of Np and Pu in our tests, each left out of the fit of its elements' energies, it missed measured formation enthalpies by 0.04 eV per atom on average, but, partly against estimated enthalpies, it put some halides 0.05 to 0.27 too low."}, "notes": ["A learned potential took the relaxation's first steps, and DFT finished it. No distortion of lower symmetry was looked for, except any that an order of spins or orbitals brings, so the crystal may be unstable against one.", "The values with spin–orbit coupling rest on a further run, with no atom moved and the spins started along c. All the others leave it out.", "The hull is built from a list of measured and predicted phases of these elements, in the same method. Most of those were relaxed by a learned potential and then loosely by DFT, which in a few left the potential's cell as it was.", "The energies of the metals with a U, and of O₂, F₂ and Cl₂, each have a shift that is fitted to measured formation enthalpies.", "The density takes Pu's mass number as 244.", "A label such as Na1 counts that element's sites, in the structure's order.", "The formation energy is relative to bcc Na, Pu's fitted energy and solid Br₂.", "Our list of phases has no other structure of this formula, so none was compared.", "The moments on plutonium are the spins alone, without the orbital moment, which opposes the spin and is usually as large or larger. The real moments on plutonium, and their order, may be quite different, or they may vanish. With five 5f electrons plutonium's real moment is about 1 μB at most, and with six it is zero, so a larger spin here doesn't mean a larger real moment.", "Plutonium has no stable isotope, so this crystal is radioactive.", "The formation energy isn't corrected for spin–orbit coupling.", "In our tests on NpO₂ and PuO₂, the gap in r²SCAN+U was 0.9 to 1.4 eV too narrow (against the measured gaps in McCleskey et al., J. Appl. Phys. 113, 013515, 2013).", "With spin–orbit coupling a gap in r²SCAN+U is usually too narrow, so it needn't be nearer the real one than the gap without.", "r²SCAN+U can choose the wrong magnetic order, or give one to a crystal that really has none."], "caution": "Some of these results are doubtful; see the notes after them.", "structure": {"cell": {"a": 7.392, "c": 20.145}, "sites": [["Na", "3a", 0, 0, 0], ["Na", "3a", 0, 0, 0.1951], ["Na", "3a", 0, 0, 0.4942], ["Pu", "3a", 0, 0, 0.6883], ["Br", "9b", 0.0287, 0.3458, 0.7633], ["Br", "9b", 0.0284, 0.6656, 0.2641]], "relaxed_in": "r²SCAN+U (U = 1 eV on Pu)", "before_relaxation": {"source": "a calculated one from the Alexandria database", "space_group": "R3", "cell": {"a": 7.456, "c": 20.482}, "sites": [["Na", "3a", 0, 0, 0], ["Na", "3a", 0, 0, 0.1959], ["Na", "3a", 0, 0, 0.4935], ["Pu", "3a", 0, 0, 0.688], ["Br", "9b", 0.0308, 0.3407, 0.7637], ["Br", "9b", 0.0331, 0.6668, 0.2647]]}}, "values": {"formation_energy_eV_per_atom": -1.872, "energy_above_hull_meV_per_atom": 6, "band_gap_eV": 2.02, "gap_is_direct": true, "least_direct_gap_eV": 2.02, "density_g_per_cm3": 4.14, "volume_Å3_per_atom": 31.78, "magnetic_order": "ferromagnetic", "kind_of_order_is_decided_in_this_method": false, "net_moment_μB_per_formula_unit": 5.0, "band_gap_with_spin_orbit_eV": 1.86, "dimensions_of_bonding": 3, "is_polar": true, "nearest_neighbours_Å": {"Pu–Br": 2.88, "Na–Br": 2.93}, "neighbours": {"Na1": "6 Br (3 at 2.93 and 3 at 3.02 Å) [NaBr₆ octahedron, angles 83 to 99°]", "Na2": "6 Br (3 at 2.93 and 3 at 3.05 Å) [NaBr₆ octahedron, angles 82 to 99°]", "Na3": "6 Br (3 at 2.93 and 3 at 3.06 Å) [NaBr₆ octahedron, angles 79 to 102°]", "Pu": "6 Br (3 at 2.88 and 3 at 2.90 Å) [PuBr₆ octahedron, angles 84 to 95°]", "Br1": "1 Pu at 2.88 Å and 3 Na (1 at 2.93, 1 at 3.02 and 1 at 3.05 Å)", "Br2": "1 Pu at 2.90 Å and 3 Na (2 at 2.93 and 1 at 3.06 Å)"}, "shortest_distances_of_other_pairs_Å": {"Na–Pu": 3.91, "Na–Na": 3.93}, "lowest_mixture_of_other_formulas": [{"formula": "NaBr", "space_group": "Fm-3m", "share_of_atoms": 0.6, "formation_energy_eV_per_atom": -1.807, "structure_is_from": "the Materials Project"}, {"formula": "PuBr3", "space_group": "C2/m", "share_of_atoms": 0.4, "formation_energy_eV_per_atom": -1.983, "structure_is_from": "the Materials Project"}], "energy_above_that_mixture_meV_per_atom": 6}, "notes_on_the_results": {"notes": ["Through its 6 Br, Na1 shares a face with 1 Na, edges with 3 Pu, and corners with 9 Na (Na–Br–Na 121 to 133°). Through its 6 Br, Na2 shares a face with 1 Na, edges with 3 Na, and corners with 3 Na (Na–Br–Na 121°) and 6 Pu. Through its 6 Br, Na3 shares a face with 1 Pu, edges with 3 Na, and corners with 6 Na (Na–Br–Na 128 to 133°) and 3 Pu. Through its 6 Br, Pu shares a face with 1 Na, edges with 3 Na, and corners with 9 Na.", "The magnetic order is undecided, since the lowest states are too close to rank with confidence. The spins lie 7.4 Å or more apart and hardly couple, so they would be paramagnetic at all but the lowest temperatures.", "An order of the f orbitals shifts atoms by up to 0.02 Å, which is averaged out in the structure that is given. Before that averaging, Pu has 6 Br at 2.88 to 2.91 Å.", "Occupations of the f shells' natural orbitals, out of 1 for each spin, with U = 1 eV on Pu: Pu, majority 1.00 × 3, 0.99 × 2, 0.07 × 2 and minority 0.04 × 2, 0.03, 0.01 × 3, 0.00. These 5f orbitals are found without spin–orbit coupling, which would mix them, so the real states are combinations of them.", "The electrons with a U may settle in several states, and this is the lowest that a search found in this cell. The orbitals with a U have less symmetry than the starting structure, and the atoms were free to follow.", "The band gap is direct, at the zone-boundary point k = (0.5, 0, 0.5). Both edges of the gap belong to the majority spin. Here k is in the reciprocal axes of the conventional cell."]}, "run_times": {"relaxation_and_ground_state": ["The learned potential PET-OMat, first guess at the structure, which DFT may not use (10 atoms): 9 s on 4 vCPUs (AMD EPYC).", "r²SCAN+U single point, 14 runs (10 atoms, spin-polarised): from 48 s to 4.6 min (both of those: 3×3×3 k-mesh) on 4 vCPUs (Intel Xeon), summing to 19 min.", "r²SCAN+U single point, 8 runs (20 atoms, spin-polarised): from 22 s (18 k-points, light settings) to 2.4 min (72 k-points) on 16 vCPUs (Intel Xeon), summing to 5.9 min.", "r²SCAN+U search for the lowest filling of the orbitals, 3 runs (10 atoms, spin-polarised, light settings): from 27 s to 3.0 min (both of those: 8 k-points) on 4 vCPUs (Intel Xeon), summing to 5.4 min.", "r²SCAN+U relaxation, 5 runs (10 atoms, spin-polarised): from 2.7 min (3×3×3 k-mesh, 6 steps) to 4.5 min (144 k-points, 2 steps) on 16 vCPUs (Intel Xeon), summing to 18 min.", "r²SCAN+U single point with band energies, 3 runs (10 atoms, spin-polarised): from 38 s (3×3×3 k-mesh, bands at 17 k-points) to 1.9 min (144 k-points, bands at 154 k-points) on 16 vCPUs (Intel Xeon), summing to 4.3 min.", "r²SCAN+U+SOC single point with band energies, 2 runs (10 atoms, 3×3×3 k-mesh): 2.2 min (bands at 17 k-points) and 16 min (with a search for the band edges over many further k-points) on 16 vCPUs (Intel Xeon).", "Together these used 14 vCPU-hours."]}}